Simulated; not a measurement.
{"formula": "CuInSeS", "space_group": "Cc", "property": "band gap", "method": {"name": "HSE06, without phonons or spin–orbit coupling, but for the values that name the coupling", "program": "dft", "known_error": "In our tests on 80 compounds of Cu or Ag, HSE06 missed the measured gap by 0.35 eV on average, and was usually too narrow."}, "notes": ["The change that spin–orbit coupling makes to the gap is from HSE06 made self-consistent with it."], "values": {"band_gap_eV": 1.01, "gap_type": "direct", "valence_top_at": "Γ", "conduction_bottom_at": "Γ", "least_direct_gap_eV": 1.01, "band_gap_with_spin_orbit_eV": 0.97, "least_direct_gap_with_spin_orbit_eV": 0.97}, "measured": ["Measured on InCuSeS (alloy, I-42d): band gap 1.2 eV.", "Measured on CuInSSe (I-42d): band gap 1.25 eV (powder, diffuse reflectance)."], "structure": {"cell": {"a": 8.006, "b": 8.007, "c": 6.958, "beta": 125.06}, "sites": [["Cu", "4a", 0, 0.1088, 0], ["In", "4a", 0.0193, 0.3709, 0.4992], ["Se", "4a", 0.3713, 0.1419, 0.2489], ["S", "4a", 0.401, 0.3873, 0.7497]], "relaxed_in": "r²SCAN", "starting_structure": "a calculated one from the Open Quantum Materials Database"}, "ground_state": {"method": "r²SCAN", "program": "dft", "energy_above_hull_meV_per_atom": 2, "band_gap_eV": 0.25, "magnetic_order": "none"}, "run_times": {"this_property": ["HSE06 single point with band energies, 2 runs (8 atoms, bands at 1 k-point): 26 s (60 k-points) and 33 s (75 k-points) on 16 vCPUs (AMD EPYC).", "r²SCAN+SOC single point with band energies (8 atoms, 75 k-points, with a search for the band edges over many further k-points): 20 s on 16 vCPUs (AMD EPYC).", "HSE06+SOC single point with band energies, 2 runs (8 atoms, 60 k-points): 3.7 min (bands at 1 k-point) and 4.9 min (bands at 5 k-points) on 16 vCPUs (AMD EPYC).", "Together these used 2.6 vCPU-hours."]}}